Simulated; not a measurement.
{"formula": "Ag3Au4Zn4", "space_group": "P-1", "property": "Mössbauer parameters", "of": {"nucleus": "197Au"}, "method": {"name": "r²SCAN", "program": "dft", "known_error": "Those of linear gold(I) were 11 to 38% too small, and those of square-planar gold(III) up to 1.9 mm/s off, most of all where the measured one is near zero."}, "notes": ["Spin–orbit coupling is left out, which can move the gradients at and beside Au. In our tests it moved some heavy elements' by next to nothing, and Bi's in Bi₂Se₃ by over half.", "Where the asymmetry is near 1, the signs and Vzz's axis say little."], "caution": "Some of these results are doubtful; see the notes after them.", "structure": {"cell": {"a": 5.046, "b": 5.034, "c": 7.245, "alpha": 78.64, "beta": 86.55, "gamma": 84.39}, "sites": [["Ag", "1a", 0, 0, 0], ["Ag", "2i", 0.0662, 0.4276, 0.2], ["Au", "2i", 0.2153, 0.8623, 0.4166], ["Au", "2i", 0.4568, 0.2902, 0.8901], ["Zn", "2i", 0.2663, 0.3341, 0.5505], ["Zn", "2i", 0.4044, 0.8252, 0.7582]], "relaxed_in": "r²SCAN", "starting_structure": "a calculated one from the Alexandria database"}, "values": {"sites": {"Au1": {"isomer_shift_mm_per_s": null, "quadrupole_splitting_mm_per_s": -1.56, "Vzz_1e21_V_per_m2": -13.6, "asymmetry": 0.69, "Vzz_axis": "towards a neighbouring Au"}, "Au2": {"isomer_shift_mm_per_s": null, "quadrupole_splitting_mm_per_s": 0.61, "Vzz_1e21_V_per_m2": 5.04, "asymmetry": 0.96, "Vzz_axis": "at 40° to its shortest bond (to Zn)"}}}, "ground_state": {"method": "r²SCAN", "program": "dft", "energy_above_hull_meV_per_atom": 32, "magnetic_order": "none"}, "notes_on_the_results": {"notes": ["The parameters are for atoms at rest. Velocities are for the γ ray of 77.3 keV. The splitting has the sign of eQVzz, for the ground level's tabulated quadrupole moment Q of +547 mb (Stone, IAEA, INDC(NDS)-0833, 2021). A site's number counts its element's sites in the structure's order.", "At Au1 the isomer shift comes out as +2.34 mm/s.", "At Au2 the isomer shift comes out as +1.46 mm/s.", "At Au2, a coarser mesh of k-points changes the quadrupole splitting by 0.04 mm/s.", "By Löwdin's projections in the DFT code, Au1's d orbitals hold 9.78 electrons, and dxy + dx²−y² − (dxz + dyz)/2 − dz² is +0.01, with z along the axis of Vzz; Au2's d orbitals hold 9.78 electrons, and dxy + dx²−y² − (dxz + dyz)/2 − dz² is 0.00, with z along the axis of Vzz. These counts move charge from anions to cations, so they compare only between sites with like neighbours, and to about 0.03 electron. A positive imbalance makes Vzz more positive, but uneven p orbitals, which aren't counted, often outweigh it.", "The isomer shift is against a source in Pt, from the density at the nucleus by a straight line that is fitted to the measured shifts of 12 sites. It misses those by nearly a fifth of their range, so the shift isn't given as a value."]}, "run_times": {"this_property": ["r²SCAN single point with electric field gradients (11 atoms, 1,144 k-points): 46 s on 16 vCPUs (Intel Xeon).", "r²SCAN single point with electric field gradients on a coarser k-mesh as a check (11 atoms, 540 k-points): 3.1 min on 4 vCPUs (Intel Xeon).", "r²SCAN single point (11 atoms, 540 k-points): 43 s on 16 vCPUs (AMD EPYC).", "Together these used 36 vCPU-minutes."]}}